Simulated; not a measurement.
{"formula": "BeSiP2", "space_group": "I-42d", "property": "spin–orbit splittings at the band edges", "method": {"name": "r²SCAN with spin–orbit coupling", "program": "dft", "known_error": "In our tests on 11 semiconductors with no atom heavier than tellurium, r²SCAN's split-off energies were typically 5% under the measured ones (in Carrier and Wei, arXiv:cond-mat/0403409), while its gaps are usually too narrow, and its spin splittings have had only one test against measurement (Sakano et al., arXiv:1205.3005)."}, "notes": ["The bands, and so the gap, were made self-consistent with spin–orbit coupling, with no atom moved.", "Coordinates of k are in the reciprocal axes of the conventional cell.", "The remaining notes are on the crystal's structure and ground state.", "The gap in r²SCAN is typically 20 to 30% too narrow, by our tests."], "structure": {"cell": {"a": 5.116, "c": 10.201}, "sites": [["Be", "4a", 0, 0, 0], ["Si", "4b", 0, 0, 0.5], ["P", "8d", 0.2366, 0.25, 0.125]], "relaxed_in": "r²SCAN", "starting_structure": "a calculated one from the Alexandria database"}, "values": {"r²SCAN_gap_without_the_coupling_eV": 1.46, "r²SCAN_gap_with_the_coupling_eV": 1.45, "valence_top_at": "Γ", "conduction_bottom_at": "near k = (0.08, 0, 1)", "valence_split_off_energy_eV": 0.058, "valence_spin_splitting_meV": 0, "valence_spin_splitting_coefficient_α_eV_Å": "under 0.05", "conduction_spin_splitting_meV": 1}, "ground_state": {"method": "r²SCAN", "program": "dft", "energy_above_hull_meV_per_atom": 0, "magnetic_order": "none"}, "notes_on_the_results": {"notes": ["Without the coupling, the valence edge at Γ has three levels within 5.6 meV. With it, the second pair of levels there lies 3.6 meV lower than the first, and the third 60 meV lower. That fits one threefold level which the crystal field has split, with a split-off energy of 58 meV, though the levels' orbitals weren't examined.", "Without the coupling, the conduction edge isn't a threefold level that lies clear of the other bands, so it gets no split-off energy.", "Spins at the valence edge: the band's two branches lie within 1 meV of each other. Near Γ they have no splitting that is linear in k, or one with a coefficient under 0.05 eV Å.", "Spins at the conduction edge: the band's two branches lie 1.4 meV apart. The edge lies 0.096 Å⁻¹ from the zone-boundary point k = (0, 0, 1), where time reversal makes them meet, and 15 meV lower than the band there. That is more than the splitting, so the edge has been moved by something else, and no Rashba coefficient describes it."]}, "run_times": {"this_property": ["r²SCAN+SOC single point with band energies (8 atoms, 75 k-points, with a search for the band edges): 15 s on 16 vCPUs (AMD EPYC)."]}}